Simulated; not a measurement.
{"formula": "C11H10N2O4", "space_group": "P-1", "property": "relaxed structure and formation energy", "method": {"name": "r²SCAN+rVV10", "program": "dft", "known_error": "On molecular and organic crystals with hydrogen in our tests, none with a Hubbard U, it put 14 formation energies 0.1 eV per atom below their measured enthalpies, and made volumes 5% too small, on average. Its competing phases and elements may have used any of our builds. Put on one zero, their energies agreed within 0.13 meV per atom in nine of ten, but about one magnetic run in fifty ended in another state."}, "notes": ["The hull is built from a list of measured and predicted phases of these elements, in the same method. Most of those were relaxed by a learned potential and then loosely by DFT, which in a few left the potential's cell as it was.", "The formation energy leaves out zero-point energy, which matters with so much hydrogen, and in our tests those of compounds rich in N–H bonds lay 0.06 to 0.19 eV per atom below their measured enthalpies.", "The cohesive energy is relative to free atoms, and not to free molecules.", "An organic compound can lie far above the hull and still keep, since its bonds change only over high barriers.", "The groups are judged by their atoms' distances, and leave out bonds to metals.", "A label such as C1 counts that element's sites, in the structure's order.", "The formation energy is relative to graphite, H₂ molecules, O₂ molecules and N₂ molecules.", "Our list of phases has no other structure of this formula, so none was compared.", "In a crystal of molecules, the gap in r²SCAN+rVV10 was typically 35 to 45% narrower than by G₀W₀ in our tests."], "structure": {"cell": {"a": 5.523, "b": 9.238, "c": 11.451, "alpha": 67.86, "beta": 77.38, "gamma": 74.19}, "sites": [["C", "2i", 0.0281, 0.1963, 0.082], ["C", "2i", 0.1161, 0.6618, 0.91], ["C", "2i", 0.1799, 0.2568, 0.2178], ["C", "2i", 0.2493, 0.3488, 0.3826], ["C", "2i", 0.2958, 0.8748, 0.5826], ["C", "2i", 0.3308, 0.2469, 0.3105], ["C", "2i", 0.3593, 0.2344, 0.8109], ["C", "2i", 0.3962, 0.3389, 0.4705], ["C", "2i", 0.3751, 0.7725, 0.5119], ["C", "2i", 0.4146, 0.7084, 0.1769], ["C", "2i", 0.4406, 0.866, 0.6706], ["H", "2i", 0.0163, 0.1255, 0.0282], ["H", "2i", 0.0868, 0.5233, 0.8033], ["H", "2i", 0.0716, 0.4356, 0.37], ["H", "2i", 0.0515, 0.7301, 0.223], ["H", "2i", 0.1201, 0.9636, 0.5693], ["H", "2i", 0.2772, 0.5845, 0.9558], ["H", "2i", 0.2618, 0.7803, 0.4425], ["H", "2i", 0.3307, 0.4175, 0.5264], ["H", "2i", 0.3548, 0.0473, 0.1693], ["H", "2i", 0.3747, 0.9468, 0.7246], ["O", "2i", 0.1654, 0.3423, 0.7767], ["O", "2i", 0.1981, 0.7754, 0.2287], ["O", "2i", 0.3765, 0.0885, 0.8393], ["O", "2i", 0.4417, 0.6138, 0.1223], ["N", "2i", 0.0191, 0.6269, 0.8258], ["N", "2i", 0.2094, 0.1483, 0.1612]], "relaxed_in": "r²SCAN+rVV10", "before_relaxation": {"source": "a measured one from the Crystallography Open Database", "space_group": "P-1", "cell": {"a": 5.571, "b": 9.216, "c": 11.918, "alpha": 70.26, "beta": 80.46, "gamma": 74.87}, "sites": [["C", "2i", 0.0411, 0.1876, 0.0846], ["C", "2i", 0.0995, 0.6735, 0.9107], ["C", "2i", 0.1834, 0.2522, 0.2191], ["C", "2i", 0.2347, 0.3408, 0.3854], ["C", "2i", 0.3083, 0.8628, 0.579], ["C", "2i", 0.3272, 0.2455, 0.3128], ["C", "2i", 0.3466, 0.2412, 0.8099], ["C", "2i", 0.372, 0.3336, 0.4747], ["C", "2i", 0.3999, 0.7681, 0.5082], ["C", "2i", 0.4303, 0.6993, 0.1772], ["C", "2i", 0.4422, 0.8577, 0.6681], ["H", "2i", 0.0238, 0.1318, 0.0355], ["H", "2i", 0.0683, 0.5498, 0.8079], ["H", "2i", 0.0794, 0.4099, 0.3743], ["H", "2i", 0.1059, 0.7374, 0.2111], ["H", "2i", 0.1532, 0.9319, 0.5669], ["H", "2i", 0.2336, 0.614, 0.9556], ["H", "2i", 0.3075, 0.7726, 0.4484], ["H", "2i", 0.309, 0.3982, 0.523], ["H", "2i", 0.3287, 0.0556, 0.1789], ["H", "2i", 0.3779, 0.9234, 0.7154], ["O", "2i", 0.1495, 0.3446, 0.785], ["O", "2i", 0.2209, 0.772, 0.2196], ["O", "2i", 0.3729, 0.0988, 0.8275], ["O", "2i", 0.4533, 0.5987, 0.1318], ["N", "2i", 0.0092, 0.6348, 0.8274], ["N", "2i", 0.2157, 0.1419, 0.1651]]}}, "values": {"formation_energy_eV_per_atom": -0.349, "energy_above_hull_meV_per_atom": 190, "cohesive_energy_eV_per_atom": 5.13, "band_gap_eV": 3.21, "gap_is_direct": false, "least_direct_gap_eV": 3.23, "density_g_per_cm3": 1.51, "volume_Å3_per_atom": 9.56, "magnetic_order": "none", "covalent_groups_of_non_metals_per_formula_unit": {"C9H9N2": 1, "C2HO4": 1}, "dimensions_of_bonding": 0, "is_polar": false, "nearest_neighbours_Å": {"H–N": 1.03, "H–O": 1.03, "C–H": 1.07, "C–O": 1.22, "C–N": 1.34, "C–C": 1.36}, "neighbours": {"C1 and C2": "1 H at 1.07 to 1.08 Å, 1 C at 1.36 Å and 1 N at 1.37 Å (C–C–N 107°)", "C3": "2 N at 1.34 Å and 1 C at 1.45 Å", "C4, C5, C8, C9 and C11": "1 H at 1.08 to 1.09 Å and 2 C at 1.38 to 1.40 Å (C–C–C 119 to 121°)", "C6": "3 C (2 at 1.40 and 1 at 1.45 Å)", "C7 and C10": "2 O at 1.22 to 1.31 Å (126° apart) and 1 C at 1.53 Å", "H1, H3, H5, H6, H7, H8 and H10": "1 C at 1.07 to 1.09 Å", "H2 and H9": "1 N at 1.03 to 1.04 Å, facing 1 O at 1.67 to 1.73 Å (N–H···O 168 to 173°)", "H4": "1 O at 1.03 Å, facing 1 O at 1.52 Å (O–H···O 176°)", "O1, O3 and O4": "1 C at 1.22 to 1.27 Å", "O2": "1 H at 1.03 Å and 1 C at 1.31 Å", "N1 and N2": "1 H at 1.03 to 1.04 Å and 2 C at 1.34 to 1.37 Å (C–N–C 110°)"}, "lowest_mixture_of_other_formulas": [{"formula": "(NH4)2CO3·H2O", "space_group": "Pnma", "share_of_atoms": 0.63, "formation_energy_eV_per_atom": -0.855, "structure_is_from": "OQMD"}, {"formula": "C", "share_of_atoms": 0.37}], "energy_above_that_mixture_meV_per_atom": 190}, "measured": ["Measured at an unlisted temperature: a = 5.571 Å, b = 9.216 Å, c = 11.918 Å, α = 70.26°, β = 80.46° and γ = 74.87° (Song, Acta Crystallographica E, 2011; COD 2230675). The relaxed volume is 6.8% smaller. In the measured cell, the relaxed fractional coordinates put every atom but H within 0.16 Å of its measured place, and every H within 0.33 Å. A measured place of H is often rough, above all where it was found with X-rays, which hardly see H and put it too near the atom that it is bonded to."], "notes_on_the_results": {"notes": ["DFT reaches this structure both by itself and after a learned potential has taken the relaxation's first steps. No distortion of lower symmetry was looked for, except any that an order of spins or orbitals brings, so the crystal may be unstable against one.", "Its volume ends 7% smaller than in the measured structure from which it began. The calculation leaves out thermal and zero-point expansion.", "The strongest bonds, judged by their lengths, form separate C₉H₉N₂ and C₂HO₄ groups, and the shortest contact between those is H–O at 1.52 Å. That joins two of one kind of part, and not parts of different kinds. Between atoms other than H it is O–O at 2.55 Å.", "No moments survive from a start with parallel spins.", "The band gap is indirect, from the zone-boundary point k = (0, 0.5, 0.5) to Γ. The least direct gap lies at the zone-boundary point k = (0, 0.5, 0.5). Here k is in the reciprocal axes of the conventional cell."]}, "run_times": {"relaxation_and_ground_state": ["The learned potential PET-MAD, first guess at the structure, which DFT may not use (54 atoms): 36 s on 4 vCPUs (AMD EPYC).", "r²SCAN+rVV10 single point, 2 runs (54 atoms, 24 k-points, spin-polarised): 25 to 33 s each on 16 vCPUs (Intel Xeon).", "r²SCAN+rVV10 relaxation, 5 runs (54 atoms): from 7 s (24 k-points, 2 steps) to 29 s (16 k-points, 9 steps) on 16 vCPUs, summing to 85 s.", "r²SCAN+rVV10 single point with band energies, 2 runs (54 atoms, 24 k-points): 17 s (bands at 109 k-points) and 22 s (bands at 30 k-points) on 16 vCPUs.", "Together these used 51 vCPU-minutes."]}}